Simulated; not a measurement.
{"formula": "CdSe", "space_group": "F-43m", "property": "barrier to an ion's migration", "of": {"ion": "Cd", "charge": 2, "mechanism": "vacancy", "path": "the easiest"}, "method": {"name": "HSE06 in a supercell, on paths from nudged elastic bands in the learned potential PET-MAD", "program": "The DFT code, with UPET 0.3.1 and ASE 3.30 for the paths", "known_error": "In our tests on 21 barriers of charged defects in insulators, nearly all of them vacancies, HSE06 missed the measured one by 0.16 eV on average and was too low in 17, where r²SCAN missed by 0.13 eV."}, "notes": ["The barrier is the least energy, above the lowest form of one isolated vacancy, at which the hops that were found join into an endless path. The energy to make the vacancy, its binding to other defects, and zero-point motion are left out.", "The potential's own values and the size corrections come from structures that the learned potential PET-MAD relaxed and DFT didn't. The potential was trained on r²SCAN, and has no notion of charge.", "Each energy has its own size correction, for the strain between the defect and its periodic copies, which the potential finds in a cell of 324 atoms. By a sum over point charges, the charge's interaction with its copies makes the barrier too high by about 0.7 eV divided by the static permittivity, which wasn't calculated.", "HSE06 samples the supercell's whole zone with one special k-point.", "Fixed settings of the search for hops, unless a run says otherwise: BFGS relaxes the defect's forms to 0.015 eV/Å or for 150 steps, whichever comes first. A band starts with 5 to 9 images between its ends, and has springs of 1 eV/Å² and the improved tangent. FIRE moves it to 0.3 eV/Å or for 25 steps, and then, with its top image climbing and looser limits for the others, to 0.04 eV/Å or for 80 steps. A band that passes a resting place is split there. A top image that hasn't settled is then moved on its own, by BFGS. A hop is given up if its ends relax to other places, if over 0.12 eV/Å is left on its top image, or if an atom jumps over 2.2 Å between images. In a larger cell BFGS relaxes each form and saddle to 0.01 eV/Å or for 110 steps, with a saddle kept from moving along its band. Any band still running 120 minutes into the search is stopped, and so is any relaxation at 180 minutes.", "Fixed settings of DFT's correction of a hop: it takes up to 10 quasi-Newton steps, which start from the potential's force constants and move no atom over 0.2 Å. They end once the next is predicted to change the energy by under 0.02 eV, or 0.06 after the last that is allowed, and that change is added. A saddle whose first forces reach 0.15 eV/Å (rms) is also tested by a step off it, if any step is left. HSE06 takes its own such steps after the semilocal functional's, from that one's geometry and force constants wherever it has settled the cell."], "caution": "Some of these results are doubtful; see the notes after them.", "values": {"barrier_eV": 0.96, "path_crosses_the_crystal": "in all three directions", "hops_calculated_in_DFT": [{"between": "two Cd sites", "length_Å": 4.31, "direction": "along ⟨110⟩", "saddle_above_the_lowest_form_eV": 0.96}], "neighbours_of_the_moving_ion": {"at_the_limiting_saddle": "3 Se at 2.55 to 2.82 Å, 2 more Se at 3.02 Å and 2 Cd at 3.51 Å", "nearest_other_atom_there": "Se at 4.04 Å", "nearest_Se_there_had_they_not_moved": "2.15 to 3.04 Å", "nearest_Se_when_it_is_on_its_lattice_site": "4 at 2.64 Å"}, "size_correction_in_the_barrier_eV": 0.0, "by_the_learned_potential_alone": {"barrier_eV": 0.89, "energies_along_the_limiting_hop_without_size_correction_eV": [0.0, 0.12, 0.4, 0.75, 0.89, 0.72, 0.4, 0.12, 0.0], "limiting_hop_bows_by_Å": 0.7}}, "structure": {"cell": {"a": 6.101}, "sites": [["Cd", "4a", 0, 0, 0], ["Se", "4c", 0.25, 0.25, 0.25]], "relaxed_in": "r²SCAN+rVV10", "starting_structure": "a calculated one from the Materials Project"}, "ground_state": {"method": "r²SCAN+rVV10", "program": "dft", "energy_above_hull_meV_per_atom": 0, "magnetic_order": "none"}, "notes_on_the_results": {"notes": ["The supercell has 54 atoms and repeats every 12.9 Å, with the crystal's lattice held. The vacancy is made by removing Cd²⁺, against a uniform background charge, so no polaron goes with it. The lattice is r²SCAN+rVV10's, and HSE06's own could give another barrier. Nothing is added to HSE06 for the dispersion forces that the ground state's method has. The potential has no notion of charge, so its own energies may be those of another charge.", "For comparison, r²SCAN+rVV10 by the DFT code puts the limiting saddle 0.86 eV above the same form of the vacancy, with the same correction for the cell's size, where HSE06 has 0.96.", "On the vacancy and the saddle as r²SCAN+rVV10 had relaxed them, HSE06 found forces of 0.02 and 0.03 eV/Å (rms), so small that the gain from relaxing was only estimated.", "In the supercell the potential has 0.89 eV for the saddle that limits its own easiest path, and on the same structures, with no atom moved, a second potential, PET-OMat, has 0.83 eV.", "The search follows a limited number of forms and hops, and can miss a lower path. Of 2 candidate hops, 1 was followed to a saddle.", "The remaining notes are on the crystal's structure and ground state.", "At its size, the gap in r²SCAN+rVV10 is typically 20 to 40% too narrow, by our tests, and can be under half the real one."]}, "run_times": {"this_property": ["HSE06 single point, 3 runs: from 6 s (2 atoms, 5×5×5 k-mesh) to 96 s (53 atoms, 1 k-point, charged cell) on 16 vCPUs (AMD EPYC), summing to 3.0 min.", "r²SCAN+rVV10 single point, 5 runs: from 3 s (2 atoms, 5×5×5 k-mesh) to 40 s (53 atoms, 1 k-point, charged cell) on 4 vCPUs (AMD EPYC), summing to 2.5 min.", "The learned potential PET-MAD, relaxations and nudged elastic bands for a vacancy's hops (53 atoms, at least 1 path, minima and saddles relaxed again with 323 atoms): 67 s on 16 vCPUs (Intel Xeon).", "The learned potential PET-MAD, finite-difference Hessian to precondition DFT's steps, 2 runs (53 atoms): 44 to 47 s each on 4 vCPUs (AMD EPYC).", "Together these used 83 vCPU-minutes."]}}